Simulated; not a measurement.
{"formula": "Nb14VMo", "space_group": "P4/mmm", "property": "electric field gradients and quadrupole couplings", "method": {"name": "r²SCAN", "program": "dft", "known_error": "In our tests on 74 crystals, none a known magnet or with a U, 83 quadrupole couplings lay typically 10% from the measured ones, but small ones can be far off, and in four salts with nearly degenerate d orbitals Fe's Mössbauer splittings were mostly 1.6 to 3 times too large."}, "notes": ["The gradients are those of the magnetic state, whose order, uneven filling of the orbitals or slight distortion can give a site a gradient or an asymmetry that the structure's symmetry forbids. An NQR line leaves out the hyperfine field of that order, which would split it.", "The remaining notes are on the crystal's structure and ground state.", "r²SCAN can give a metal moments that are too large, or that the real one lacks, and can choose the wrong order."], "caution": "Some of these results are doubtful; see the notes after them.", "structure": {"cell": {"a": 6.551, "c": 6.578}, "sites": [["Nb", "1a", 0, 0, 0], ["Nb", "1c", 0.5, 0.5, 0], ["Nb", "2e", 0, 0.5, 0.5], ["Nb", "2f", 0, 0.5, 0], ["Nb", "8r", 0.2513, 0.2513, 0.2541], ["V", "1b", 0, 0, 0.5], ["Mo", "1d", 0.5, 0.5, 0.5]], "relaxed_in": "r²SCAN", "starting_structure": "a calculated one from the Alexandria database"}, "values": {"sites": null}, "ground_state": {"method": "r²SCAN", "program": "dft", "energy_above_hull_meV_per_atom": 18, "magnetic_order": "antiferromagnetic"}, "notes_on_the_results": {"notes": ["The gradients are for atoms at rest. Vzz is the tensor's principal value of largest size, in 10²¹ V/m², and η its asymmetry. C_Q is the size of eQVzz/h, for ⁹³Nb, which has spin 9/2 and Q = −320 mb (Stone, IAEA, INDC(NDS)-0833, 2021). A site's number counts its element's sites in the structure's order. None is given as a value, since a gradient at Nb didn't settle.", "The gradient at Nb1 didn't settle, since its Vzz of about +0.43 changes by 0.12 on a coarser mesh of k-points.", "The gradient at Nb2 didn't settle, since its Vzz of about −0.42 changes by 0.36 on a coarser mesh of k-points.", "The gradient at Nb3 didn't settle, since its Vzz of about +0.76 changes by 0.29 on a coarser mesh of k-points.", "At Nb4, Vzz = +1.78 at right angles to c and η = 0.12, so ⁹³Nb has C_Q = 13.7 MHz and its highest NQR line at 2.29 MHz. A coarser mesh of k-points changes it by 11%.", "At Nb5, Vzz = −1.79 along its bonds to Mo and Nb and η = 0.47, so ⁹³Nb has C_Q = 13.9 MHz and its highest NQR line at 2.27 MHz. A coarser mesh of k-points changes it by 11%.", "By Löwdin's projections, Nb4's d orbitals hold 4.36 electrons, and dxy + dx²−y² − (dxz + dyz)/2 − dz² is −0.01, with z along the axis of Vzz; Nb5's d orbitals hold 4.35 electrons, and dxy + dx²−y² − (dxz + dyz)/2 − dz² is +0.01, with z along the axis of Vzz. These counts move charge from anions to cations, so they compare only between sites with like neighbours, and to about 0.03 electron. A positive imbalance makes Vzz more positive, but uneven p orbitals, which aren't counted, often outweigh it.", "Vzz at other sites: V +0.05, Mo +2.06. Vzz at V is unsure, since it changes much with the k-points.", "At another element's site that isn't called unsure, a coarser mesh of k-points may change the gradient by up to a quarter, or by 0.04 × 10²¹ V/m² where it is small."]}, "run_times": {"this_property": ["r²SCAN single point with electric field gradients, 2 runs (32 atoms, spin-polarised): 45 s (5×5×5 k-mesh) and 63 s (200 k-points) on 16 vCPUs (AMD EPYC).", "r²SCAN single point (32 atoms, 7×7×7 k-mesh, spin-polarised): 2.6 min on 16 vCPUs (AMD EPYC).", "Together these used 71 vCPU-minutes."]}}